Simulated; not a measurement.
{"formula": "Ba4CuIr2O9", "space_group": "P1", "property": "relaxed structure and formation energy", "method": {"name": "r²SCAN+U (U = 3 eV on Cu)", "program": "our DFT code", "known_error": "On oxides, oxysalts and halides of mono- and divalent Cu in our tests, each left out of the fit of its elements' energies, it missed measured formation enthalpies by 0.02 eV per atom on average. Its competing phases and elements may have used any of our builds. Put on one zero, their energies agreed within 0.13 meV per atom in nine of ten, but about one magnetic run in fifty ended in another state."}, "notes": ["The values with spin–orbit coupling rest on a further run, with no atom moved and the spins started along c. All the others leave it out. In our tests on six compounds, our DFT code and VASP differed by 0.01 eV per atom on average in the coupling's effect on the formation energy.", "The hull is built from a list of measured and predicted phases of these elements, in the same method. Most of those were relaxed by a learned potential and then loosely by DFT, which in a few left the potential's cell as it was.", "The energies of the metals with a U, and of O₂, F₂ and Cl₂, each have a shift that is fitted to measured formation enthalpies.", "A label such as Ba1 counts that element's sites, in the structure's order.", "The formation energy is relative to bcc Ba, Cu's fitted energy, fcc Ir and O₂'s fitted energy.", "Our list of phases has no other structure of this formula, so none was compared.", "In our tests on ten oxides and oxychlorides of divalent Cu, the gap in r²SCAN with a U missed measured ones by 0.4 eV on average, and was from 1.0 too narrow to 0.4 too wide.", "r²SCAN+U can choose the wrong magnetic order, or give one to a crystal that really has none.", "Where Cu is beyond divalent, the gap and the moments can be false: r²SCAN with a U gave both to LaCuO₃, whose films are paramagnetic metals (Wang et al., arXiv:2504.07369, 2025)."], "caution": "Some of these results are doubtful; see the notes after them.", "structure": {"cell": {"a": 8.138, "b": 10.196, "c": 10.22, "alpha": 60.27, "beta": 89.84, "gamma": 90}, "sites": [["Ba", "1a", 0, 0, 0], ["Ba", "1a", 0.0007, 0.6526, 0.6798], ["Ba", "1a", 0.2467, 0.3001, 0.0134], ["Ba", "1a", 0.2537, 0.0086, 0.659], ["Ba", "1a", 0.2529, 0.6572, 0.3652], ["Ba", "1a", 0.4947, 0.6804, 0.6824], ["Ba", "1a", 0.4992, 0.9682, 0.0308], ["Ba", "1a", 0.504, 0.3178, 0.3292], ["Ba", "1a", 0.7467, 0.6323, 0.3394], ["Ba", "1a", 0.7498, 0.3377, 0.9995], ["Ba", "1a", 0.7493, 0.9942, 0.6964], ["Ba", "1a", 0.9988, 0.3202, 0.3488], ["Cu", "1a", 0.26, 0.6029, 0.0636], ["Cu", "1a", 0.5003, 0.3253, 0.7324], ["Cu", "1a", 0.7404, 0.9331, 0.3992], ["Ir", "1a", 0.0863, 0.9926, 0.3374], ["Ir", "1a", 0.1536, 0.3285, 0.6683], ["Ir", "1a", 0.3943, 0.9911, 0.3383], ["Ir", "1a", 0.6058, 0.6625, 0.0058], ["Ir", "1a", 0.8464, 0.3271, 0.6707], ["Ir", "1a", 0.9139, 0.6662, 1.0019], ["O", "1a", 0.0014, 0.1708, 0.668], ["O", "1a", 0.0403, 0.8322, 0.8459], ["O", "1a", 0.0726, 0.6569, 0.1549], ["O", "1a", 0.0751, 0.5243, 0.9935], ["O", "1a", 0.2389, 0.8331, 0.5115], ["O", "1a", 0.2421, 0.1562, 0.3287], ["O", "1a", 0.2407, 0.9787, 0.184], ["O", "1a", 0.2843, 0.3322, 0.5042], ["O", "1a", 0.313, 0.4728, 0.6791], ["O", "1a", 0.3119, 0.1766, 0.8185], ["O", "1a", 0.4466, 0.5156, 1.0002], ["O", "1a", 0.4491, 0.6463, 0.166], ["O", "1a", 0.4696, 0.8287, 0.8534], ["O", "1a", 0.5291, 0.145, 0.1727], ["O", "1a", 0.552, 0.8315, 0.3545], ["O", "1a", 0.5525, -0.0018, 0.4848], ["O", "1a", 0.6857, 0.4754, 0.6725], ["O", "1a", 0.6896, 0.1798, 0.8278], ["O", "1a", 0.715, 0.3183, 0.5136], ["O", "1a", 0.758, 0.6724, 0.8396], ["O", "1a", 0.7589, 0.8178, 0.018], ["O", "1a", 0.7609, 0.4914, 0.1618], ["O", "1a", 0.9258, -0.0001, 0.4801], ["O", "1a", 0.927, 0.8387, 0.3482], ["O", "1a", 0.9598, 0.1486, 0.1722], ["O", "1a", 0.9993, 0.3314, 0.8314], ["O", "1a", 0.9987, 0.4864, 0.5123]], "relaxed_in": "r²SCAN+U (U = 3 eV on Cu)", "before_relaxation": {"source": "a guess, made by putting other elements into another crystal's structure, and relaxing or resizing it with learned potentials", "space_group": "P1", "cell": {"a": 8.248, "b": 10.205, "c": 10.222, "alpha": 60.25, "beta": 89.87, "gamma": 89.97}, "sites": [["Ba", "1a", 0, 0, 0], ["Ba", "1a", 0.0004, 0.6585, 0.674], ["Ba", "1a", 0.248, 0.3066, 0.0076], ["Ba", "1a", 0.2511, 0.0109, 0.658], ["Ba", "1a", 0.2521, 0.6619, 0.359], ["Ba", "1a", 0.4991, 0.6839, 0.6743], ["Ba", "1a", 0.5004, 0.9761, 0.0232], ["Ba", "1a", 0.5015, 0.3246, 0.3261], ["Ba", "1a", 0.749, 0.639, 0.3367], ["Ba", "1a", 0.7496, 0.3406, 0.9948], ["Ba", "1a", 0.7513, 0.9979, 0.6914], ["Ba", "1a", 0.9997, 0.3259, 0.3444], ["Cu", "1a", 0.26, 0.6174, 0.0499], ["Cu", "1a", 0.5006, 0.3294, 0.7177], ["Cu", "1a", 0.741, 0.948, 0.3846], ["Ir", "1a", 0.0891, 0.997, 0.3338], ["Ir", "1a", 0.1522, 0.334, 0.6661], ["Ir", "1a", 0.3937, 0.9949, 0.3357], ["Ir", "1a", 0.6064, 0.6653, 0.0032], ["Ir", "1a", 0.8483, 0.3312, 0.6678], ["Ir", "1a", 0.9113, 0.6676, 0.9997], ["O", "1a", 0.0026, 0.1713, 0.6742], ["O", "1a", 0.0313, 0.8345, 0.8402], ["O", "1a", 0.0711, 0.6659, 0.1446], ["O", "1a", 0.0718, 0.5314, 0.9892], ["O", "1a", 0.2402, 0.8371, 0.5073], ["O", "1a", 0.2432, 0.1553, 0.3353], ["O", "1a", 0.2428, 0.9786, 0.1823], ["O", "1a", 0.2783, 0.3379, 0.5002], ["O", "1a", 0.3071, 0.479, 0.6728], ["O", "1a", 0.3086, 0.183, 0.8112], ["O", "1a", 0.4459, 0.5254, 0.9946], ["O", "1a", 0.4512, 0.6552, 0.1576], ["O", "1a", 0.4752, 0.8335, 0.8474], ["O", "1a", 0.5243, 0.152, 0.1686], ["O", "1a", 0.5515, 0.842, 0.3457], ["O", "1a", 0.5525, 0.0041, 0.4768], ["O", "1a", 0.6889, 0.4789, 0.664], ["O", "1a", 0.6969, 0.1832, 0.8214], ["O", "1a", 0.7216, 0.3213, 0.5088], ["O", "1a", 0.7575, 0.6646, 0.8412], ["O", "1a", 0.7582, 0.8162, 0.0216], ["O", "1a", 0.7599, 0.4953, 0.1597], ["O", "1a", 0.929, 0.0053, 0.4718], ["O", "1a", 0.9293, 0.8515, 0.3366], ["O", "1a", 0.9678, 0.1565, 0.1677], ["O", "1a", 0.999, 0.3364, 0.8261], ["O", "1a", 0.999, 0.4955, 0.5132]]}}, "values": {"formation_energy_eV_per_atom": -2.085, "energy_above_hull_meV_per_atom": 0, "band_gap_eV": 0.42, "gap_is_direct": false, "least_direct_gap_eV": 0.44, "density_g_per_cm3": 7.72, "volume_Å3_per_atom": 15.34, "magnetic_order": "ferromagnetic", "kind_of_order_is_decided_in_this_method": false, "net_moment_μB_per_formula_unit": 1.0, "formation_energy_with_spin_orbit_eV_per_atom": -2.098, "band_gap_with_spin_orbit_eV": 0.53, "dimensions_of_bonding": 3, "is_polar": true, "nearest_neighbours_Å": {"Ir–O": 1.94, "Cu–O": 2.0, "Ba–O": 2.53}, "neighbours": {"Ba1 and Ba2": "10 O at 2.63 to 3.16 Å", "Ba3 and Ba11": "9 O at 2.60 to 3.01 Å", "Ba4 and Ba9": "9 O at 2.54 to 3.27 Å", "Ba5": "9 O at 2.61 to 3.19 Å", "Ba6 and Ba7": "8 O at 2.60 to 2.95 Å", "Ba8": "8 O at 2.55 to 2.98 Å", "Ba10": "9 O at 2.53 to 3.24 Å", "Ba12": "10 O at 2.66 to 3.22 Å", "Cu1": "5 O (4 at 2.00 to 2.03 and 1 at 2.81 Å) [CuO₄ square, angles 81 to 99°; 1 more O at 2.91 Å]", "Cu2 and Cu3": "6 O (4 at 2.00 to 2.03 and 2 at 2.84 to 2.90 Å) [CuO₄ square, angles 81 to 99°]", "Ir1, Ir2, Ir3, Ir4, Ir5 and Ir6": "6 O at 1.94 to 2.12 Å and 1 Ir at 2.50 to 2.51 Å [IrO₆ octahedron, angles 81 to 97°]", "O1, O5, O6, O7, O20, O21, O22, O26 and O27": "2 Ir at 2.03 to 2.12 Å (73 to 76° apart) and 4 Ba at 2.63 to 2.96 Å", "O2": "1 Ir at 1.94 Å and 4 Ba (1 at 2.54, 2 at 2.86 and 1 at 3.07 Å)", "O3 and O24": "1 Ir at 2.00 Å, 1 Cu at 2.00 Å (Ir–O–Cu 92 to 93°) and 4 Ba (1 at 2.60 to 2.61 and 3 at 3.01 to 3.19 Å)", "O4": "1 Ir at 1.99 Å, 1 Cu at 2.00 Å (Ir–O–Cu 93°) and 4 Ba (2 at 2.60 to 2.86 and 2 at 3.22 to 3.24 Å)", "O8 and O25": "1 Ir at 1.95 to 1.97 Å and 4 Ba at 2.53 to 3.09 Å", "O9, O10, O11, O12, O15, O16, O17, O18 and O23": "1 Ir at 1.98 to 2.02 Å, 1 Cu at 2.00 to 2.03 Å (Ir–O–Cu 91 to 93°) and 4 Ba at 2.60 to 3.27 Å", "O13, O14 and O19": "1 Ir at 1.97 to 1.98 Å, 4 Ba at 2.55 to 2.92 Å and 1 Cu at 2.81 to 2.86 Å"}, "shortest_distances_of_other_pairs_Å": {"Cu–Ir": 2.88, "Ba–Ir": 3.34, "Ba–Cu": 3.37, "Ba–Ba": 3.72}, "lowest_mixture_of_other_formulas": [{"formula": "Ba4Ir3O10", "space_group": "Cmce", "share_of_atoms": 0.425, "formation_energy_eV_per_atom": -2.058, "structure_is_from": "the Materials Project"}, {"formula": "Ba5Ir2O10", "space_group": "Cmc2_1", "share_of_atoms": 0.319, "formation_energy_eV_per_atom": -2.279, "structure_is_by_analogy": true}, {"formula": "BaCu2O2", "space_group": "I4_1/amd", "share_of_atoms": 0.156, "formation_energy_eV_per_atom": -1.573, "structure_is_from": "the Materials Project"}, {"formula": "Ba2IrO5", "space_group": "Pnma", "share_of_atoms": 0.1, "formation_energy_eV_per_atom": -2.159, "structure_is_from": "Alexandria"}], "energy_above_that_mixture_meV_per_atom": -23}, "notes_on_the_results": {"notes": ["DFT reaches this structure both by itself and after a learned potential has taken the relaxation's first steps. No distortion of lower symmetry was looked for, except any that an order of spins or orbitals brings, so the crystal may be unstable against one.", "Another state ties with parallel spins, which are shown by convention.", "The lowest orders that were compared lie within 1 meV per magnetic atom of each other, so in this method the crystal would order only below about 10 K, if at all, unless other pairs of spins couple more strongly.", "Through its 8 to 10 O, each Ba shares faces with 4 to 6 Ba and 2 to 4 Ir, edges with 2 to 4 Ba and 1 to 3 Cu, and corners with 4 to 6 Ba, 0 to 3 Cu and 2 to 4 Ir. Through its 5 O, Cu1 shares a face with 1 Ir, edges with 6 Ba and 1 Ir, and corners with 8 Ba. Through their 6 O, Cu2 and Cu3 each share faces with 2 Ir, edges with 9 Ba, and corners with 6 Ba. Through their 6 O, Ir1 to Ir5 each share faces with 6 Ba, 1 Cu and 1 Ir, and corners with 6 Ba. Through its 6 O, Ir6 shares faces with 6 Ba and 1 Ir, an edge with 1 Cu, and corners with 6 Ba.", "The relaxed crystal is itself among the listed phases, one built by analogy with a form of Sr₄CuIr₂O₉.", "The magnetic order is undecided, since the lowest states are too close to rank with confidence.", "Occupations of the d shells' natural orbitals, out of 1 for each spin, with U = 3 eV on Cu: Cu1, majority 1.00 × 3, 0.99, 0.98 and minority 1.00 × 3, 0.98, 0.44; Cu2, majority 1.00 × 3, 0.99, 0.98 and minority 1.00 × 3, 0.98, 0.44; Cu3, majority 1.00 × 3, 0.99, 0.98 and minority 1.00 × 3, 0.98, 0.44.", "The electrons with a U may settle in several states, and this is the lowest that a search found in this cell.", "The band gap is indirect, from the zone-boundary point k = (0.5, 0.5, 0.5) to the zone-boundary point k = (0.5, 0, 0). Both edges of the gap belong to the majority spin. The least direct gap within one spin lies at the zone-boundary point k = (0.5, 0.5, 0.5). Here k is in the reciprocal axes of the conventional cell.", "Its band edges weren't searched for again with spin–orbit coupling, so its gap with that may be too wide."]}, "run_times": {"relaxation_and_ground_state": ["The learned potential PET-MAD, first guess at the structure, which DFT may not use (48 atoms): 21 s on 4 vCPUs (AMD EPYC).", "Our DFT code, r²SCAN+U single point, 50 runs: from 21 s (48 atoms, 8 k-points, spin-polarised, light settings) to 6.5 min (96 atoms, 32 k-points, spin-polarised) on 16 vCPUs, summing to 2.0 h.", "Our DFT code, r²SCAN+U search for the lowest filling of the orbitals, 3 runs (48 atoms, 8 k-points, spin-polarised, light settings): 52 s to 2.6 min each on 16 vCPUs (AMD EPYC), summing to 5.5 min.", "Our DFT code, r²SCAN+U relaxation, 2 runs (48 atoms, spin-polarised): 1.9 min (18 k-points, 5 steps) and 3.2 min (36 k-points, 7 steps) on 16 vCPUs (AMD EPYC).", "Our DFT code, r²SCAN+U single point with band energies, 3 runs (48 atoms, spin-polarised): from 85 s (3×3×3 k-mesh, bands at 13 k-points) to 5.8 min (64 k-points, bands at 100 k-points) on 16 vCPUs (AMD EPYC), summing to 10 min.", "Our DFT code, r²SCAN+U+SOC single point with band energies (48 atoms, 3×3×3 k-mesh, bands at 13 k-points): 4.9 min on 16 vCPUs (AMD EPYC).", "Together these used 40 vCPU-hours."]}}